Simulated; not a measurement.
{"formula": "CaAgO2", "space_group": "Pmma", "property": "band gap", "method": {"name": "HSE06, without phonons or spin–orbit coupling", "program": "dft", "known_error": "In our tests HSE06 closed several narrow gaps, of up to 0.3 eV, and an optical one of 0.75 eV. A zero can also be false where the real crystal has a lower symmetry."}, "notes": ["The calculation keeps the crystal's symmetry, so it could miss a gap that needs orbitals or charges to order, or atoms to pair."], "caution": "The crystal's structure or ground state is in some doubt; see the notes after the results.", "values": {"band_gap_eV": 0.0}, "structure": {"cell": {"a": 6.863, "b": 4.54, "c": 3.414}, "sites": [["Ag", "2a", 0, 0, 0], ["Ca", "2f", 0.25, 0.5, 0.4976], ["O", "2b", 0, 0.5, 0], ["O", "2e", 0.25, 0, 0.3599]], "relaxed_in": "r²SCAN", "starting_structure": "a calculated one from the Alexandria database"}, "ground_state": {"method": "r²SCAN", "program": "dft", "energy_above_hull_meV_per_atom": 7, "band_gap_eV": 0.0, "magnetic_order": "none"}, "notes_on_the_results": {"notes": ["The remaining notes are on the crystal's structure and ground state.", "The crystal lies 7 meV per atom above another structure of this formula, one built by analogy with a form of SrAgO₂, in space group C2/m.", "By the formula's charges, there are holes on its Ag or its anions, which r²SCAN may spread too far. So the real crystal may have moments or a gap, as most other salts with such holes do in our calculations."]}, "run_times": {"this_property": ["HSE06 single point with band energies (8 atoms, 128 k-points, bands at 9 k-points): 14 s on 16 vCPUs (AMD EPYC).", "HSE06 single point (8 atoms, 128 k-points): 13 s on 16 vCPUs (AMD EPYC).", "Together these used 7.2 vCPU-minutes."]}}